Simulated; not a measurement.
{"formula": "BiZnO2I", "space_group": "P2_1/m", "property": "refractive index and optical absorption", "method": {"name": "r²SCAN+rVV10 by independent particles, moved to HSE06's gap, without excitons, local fields, phonons or spin–orbit coupling", "program": "dft", "known_error": "In our tests on 54 crystals with direct gaps over 1.2 eV, it missed the refractive index measured below the gap by 3% on average, while Abbe numbers were about a quarter too high, and absorption near the edge was often only half the measured."}, "notes": ["Local fields would lower the index and the absorption most for light polarised perpendicular to its layers. In our tests on four layered semiconductors, that index less the one within the layers was 0.2 to 0.6 too high, so a large birefringence may be half the real one, and a small one many times too small or of the wrong sign. If p, d or f levels of Bi and I form a band edge, spin–orbit coupling mixes them, which can brighten a weak or forbidden transition, though not one that parity forbids, and can shrink the spread between polarisations.", "The onsets share the error of HSE06's gap. In our tests on 56 compounds of Tl, Pb or Bi, HSE06 without spin–orbit coupling missed the measured gap by 0.5 eV on average, and was usually too wide.", "Coordinates of k are in the reciprocal axes of the conventional cell.", "The remaining notes are on the crystal's structure and ground state.", "Without spin–orbit coupling, a wide gap in r²SCAN+rVV10 of an oxide of Bi is typically within about 10% of the measured edge of absorption.", "With spin–orbit coupling a gap in r²SCAN+rVV10 is usually too narrow, so it needn't be nearer the real one than the gap without."], "caution": "Some of these results are doubtful; see the notes after them.", "values": {"refractive_index_at_long_wavelengths": 2.25, "electronic_permittivity": 5.06, "refractive_index_at_589_nm": 2.35, "refractive_index_at_589_nm_by_polarisation": {"along b": 2.28, "perpendicular to the ab plane": 2.32, "along a": 2.44}, "birefringence_at_long_wavelengths": 0.138, "birefringence_at_589_nm": 0.161, "abbe_number": 17, "onset_of_direct_absorption_at_1_per_μm_eV": 3.8, "onset_above_band_gap_eV": 0.27, "onset_of_direct_absorption_at_10_per_μm_eV": 4.19, "direct_absorption_at_589_nm_per_μm": 0, "efficiency_of_an_ideal_solar_cell_0.5_μm_thick_by_direct_absorption_percent": 0.3}, "structure": {"cell": {"a": 7.071, "b": 4.167, "c": 7.151, "beta": 93.63}, "sites": [["Bi", "2e", 0.1778, 0.25, 0.1274], ["Zn", "2e", 0.079, 0.25, 0.6336], ["O", "2e", 0.0066, 0.25, 0.3638], ["O", "2e", 0.9553, 0.25, 0.8869], ["I", "2e", 0.4429, 0.25, 0.731]], "relaxed_in": "r²SCAN+rVV10", "starting_structure": "a calculated one from the Alexandria database"}, "ground_state": {"method": "r²SCAN+rVV10", "program": "dft", "energy_above_hull_meV_per_atom": 79, "magnetic_order": "none"}, "notes_on_the_results": {"notes": ["Every transition is moved up by 0.63 eV, which makes the least direct gap 3.57 eV, as in HSE06. The band gap in HSE06 is 3.53 eV, and without phonons nothing is absorbed between the two.", "The transition across r²SCAN+rVV10's least direct gap, at the zone-boundary point k = (0.5, 0, 0), is forbidden or nearly so: its Kane energy 2|p|²/m is under 0.01 eV. The first transition at that point whose mean Kane energy is 1 eV or more lies 0.49 eV higher.", "Some polarisation reaches 1 per μm at 3.76 eV, and at 3.98 eV all of them do, a spread of 0.21 eV. The first polarisation lies at 33° from a and the last at 29° from c, 82° apart.", "Up to 11 eV, the mean ε₂, smoothed by 0.1 eV, has peaks of 8.8 at 5.6 eV and 5.0 at 8.8 eV.", "Spin–orbit coupling, which is left out, narrows the least direct gap by 0.65 eV, and may move the onsets by as much. A solar cell's efficiency could be far from this one."]}, "run_times": {"this_property": ["HSE06 single point with band energies (10 atoms, 54 k-points, bands at 8 k-points): 16 s on 16 vCPUs (Intel Xeon).", "r²SCAN+rVV10 single point with independent-particle optics (10 atoms, 80 k-points, 20-point k-mesh for the optics, 97 bands, k·p interpolation between the k-points): 60 s on 4 vCPUs (Intel Xeon).", "r²SCAN+rVV10 single point with independent-particle optics (10 atoms, 80 k-points, 1 k-point for the optics, 19 empty bands): 29 s on 4 vCPUs (Intel Xeon).", "Together these used 10 vCPU-minutes."]}}